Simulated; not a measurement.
{"molecule": "GeH2(OH)2", "what": "The cross section and rate for the ionisation of dihydroxygermane by electrons, with its polarisability, in the gas", "formula": "H4GeO2", "ligands": {"OH": "hydroxo"}, "about": "Each species is calculated as one molecule in vacuum, in its lowest form found. Molecules are chosen to fill series, and some have never been made.", "series": ["The ions of MH2(OH)2, in the gas", "The ions of Ge(OH)2X2, in the gas", "The ions of GeH2X2, in the gas", "The ions of GeHₙ(OH)2, in the gas", "The ions of GeH₄₋ₙ(OH)ₙ, in the gas", "The ions of GeH2(OH)ₙ, in the gas"], "method": {"structure": "The lowest form found of the neutral, a singlet, from starts that the learned potential OrbMol-v2 proposed. It was relaxed in ωB97X-D3(BJ), in PySCF.", "cross_section": "The binary-encounter-Bethe (BEB) model of Kim and Rudd (Phys. Rev. A 50, 3954), a formula with no fitted constant, on the binding and kinetic energies of Hartree–Fock orbitals from PySCF 2.15.1. Those are in def2-TZVP. The level with the largest share (52%) of the orbital that ωB97X-D3(BJ)'s ion lacks is moved to ωB97M-V's vertical ionisation energy, as is any that lies above that, and the others keep Hartree–Fock's energies, which are often too deep. The rates depend strongly on those levels, so they're rougher than the peak. It's the total over all the ions that a collision gives, but leaves out excitation followed by autoionisation. Orbitals of like energies are listed together. Atoms beyond Ne have that basis uncontracted, and SBKJC core potentials, after Huo and Kim (Chem. Phys. Lett. 319, 576). Ionisation from those cores is left out.", "on_G₀W₀'s_levels": "The same sum, on ωB97X-D3(BJ)'s orbitals in that basis, with their binding energies from PySCF's G₀W₀ (density-fitted, by analytic continuation), and with no level moved. Each estimates a band of the photoelectron spectrum, without spin–orbit coupling, though beyond about 20 eV a real band often breaks up into satellites. Levels that DFT puts deeper than 40 eV only keep DFT's energies, and are marked so. A level's make-up is Löwdin's, in the free atoms' orbitals.", "dipole_and_polarisability": "ωB97M-V without its VV10 term, in PySCF, with all electrons in x2c-TZVPPall and diffuse functions. The polarisability is the electronic part alone, from the dipole in small static fields."}, "checks_against_measurements": ["On 13 measured peak cross sections of main-group molecules (etchants, CO2 and halides of Si, Ga, Ge and Sn), BEB on Hartree–Fock's levels is off by a mean of 1.54 Å² (20.6%), and it misses the limits that were set beforehand (20% in values, 50% in their differences, and 85% of those with the right sign). Its mean signed error is -9.8%, and its largest is 3.71 Å². Its differences between related molecules are 38% off, and 10 of the 11 that are clearly not zero have the right sign. On those 13, BEB on G₀W₀'s levels is off by 22.7%, and misses the limits too. On 7 more (alcohols, oxides of nitrogen and C2H2), which are too few to judge, the two are off by 12.5% and 20.6%, or 16.1% and 19.5% with a rough value for SiMe4.", "The rates, and the cross sections away from the peak, aren't checked.", "On 240 measured photoelectron bands up to 20 eV, of 50 small closed-shell molecules with no metal (matched in order), G₀W₀ is off by a mean of 0.24 eV (1.6%) and at most 1.0 eV, which passes the limit of 3% that was set beforehand. On 58 measured first bands of closed shells, many with heavy atoms, G₀W₀ is off by a mean of 0.15 eV (1.3%) and at most 0.5 eV, which passes the limit of 3% that was set beforehand. Radicals' aren't checked.", "On 16 measured polarisabilities (of hydrides, halides, three metallocenes and OsO4), ωB97M-V is off by a mean of 0.31 Å³ (3.6%), which passes the limit of 6% that was set beforehand, as do its trends. It had no case like this one, so this counts as unchecked."], "vertical_ionisation_energy_eV": {"ωB97M-V": 11.36, "PBE0-D3(BJ)": 11.03, "r²SCAN-D4": 10.75, "B2GP-PLYP-D3(BJ)": 11.46, "CCSD(T)": 11.55}, "Hartree–Fock_orbitals_[binding_eV,kinetic_eV,electrons]": [[12.7, 31.0, 2, "moved to the ionisation energy"], [13.3, 52.5, 2], [13.3, 58.5, 2], [15.0, 45.3, 4], [16.5, 46.6, 2], [18.5, 47.8, 2], [20.9, 28.9, 2], [35.9, 70.9, 4], [559.3, 794.5, 4]], "BEB_cross_section_Å²": {"12 eV": 0.062, "15 eV": 0.522, "20 eV": 1.95, "30 eV": 4.31, "50 eV": 6.4, "70 eV": 7.02, "100 eV": 7.03, "200 eV": 5.8, "500 eV": 3.51, "1000 eV": 2.15}, "its_peak": {"eV": 84, "Å²": 7.09}, "BEB_rate_coefficient_for_Maxwellian_electrons_m³_per_s": {"kT = 2 eV": {"value": 7.8e-17, "with_the_methods'_highest_and_lowest_ionisation_energies": [7.2e-17, 1e-16]}, "kT = 3 eV": {"value": 8.4e-16, "with_the_methods'_highest_and_lowest_ionisation_energies": [8e-16, 9.8e-16]}, "kT = 5 eV": {"value": 6.8e-15, "with_the_methods'_highest_and_lowest_ionisation_energies": [6.6e-15, 7.4e-15]}, "kT = 10 eV": {"value": 4.2e-14, "with_the_methods'_highest_and_lowest_ionisation_energies": [4.1e-14, 4.4e-14]}}, "on_G₀W₀'s_levels": {"G₀W₀_levels_[binding_eV,kinetic_eV,electrons,make-up]": [[11.7, 56.5, 2, "84% O 2p"], [12.0, 56.4, 2, "90% O 2p"], [12.2, 45.2, 2, "58% O 2p, 29% H 1s"], [13.7, 48.1, 2, "74% O 2p"], [13.9, 36.1, 2, "49% O 2p, 28% Ge 4p"], [15.4, 44.4, 2, "49% O 2p, 27% H 1s"], [17.3, 48.5, 2, "68% O 2p"], [19.6, 27.5, 2, "38% O 2p, 35% Ge 4s"], [31.0, 71.0, 4, "72% O 2s"], [522.8, 793.9, 4, "100% O 1s", "DFT's"]], "BEB_cross_section_Å²": {"12 eV": 0.0207, "15 eV": 0.712, "20 eV": 2.36, "30 eV": 4.9, "50 eV": 7.15, "70 eV": 7.78, "100 eV": 7.75, "200 eV": 6.36, "500 eV": 3.83, "1000 eV": 2.35}, "its_peak": {"eV": 82, "Å²": 7.84}, "BEB_rate_coefficient_for_Maxwellian_electrons_m³_per_s": {"kT = 2 eV": 9.4e-17, "kT = 3 eV": 1e-15, "kT = 5 eV": 8.1e-15, "kT = 10 eV": 4.8e-14}, "agreement": "Its first level, at 11.66 eV, is 3% above ωB97M-V's vertical ionisation energy. Its peak is 11% above that on Hartree–Fock's levels, and its rate at kT = 3 eV is 22% above theirs."}, "in_ωB97M-V": {"dipole_moment_D": 0.09, "mean_polarisability_Å³": 5.91}, "atoms_in_ωB97X-D3(BJ)_Å": "Ge 0.000 0.000 0.000; H 1.213 0.595 -0.717; H -0.857 -0.961 -0.826; O 0.694 -0.799 1.428; H 0.037 -1.252 1.962; O -1.142 1.260 0.516; H -0.727 1.956 1.031", "run_times": ["ωB97X-D3(BJ) relaxations of a neutral species, with its vibrations, and its single points in four functionals and with spin–orbit coupling, and its ions at that structure, its Hartree–Fock orbitals and its dipole in small fields, in PySCF (7 atoms): 453 s on 4 vCPUs (Intel Xeon).", "ωB97X-D3(BJ) single points of a neutral and its cation, with the neutral's Hartree–Fock orbitals and G0W0 levels, in PySCF (7 atoms): 37 s on 4 vCPUs (Intel Xeon)."]}